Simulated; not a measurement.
{"material": "PbHfO₃/Sr₀.₅Pb₀.₅SnO₃ on PbHfO₃(001)", "family": "junctions of perovskite oxides", "design": {"substrate": "PbHfO3", "face": "001", "first": "PbHfO3", "second": "Sr0.5Pb0.5SnO3"}, "junction": "PbHfO₃/Sr₀.₅Pb₀.₅SnO₃ on PbHfO₃(001)", "structure": "perovskite", "substrate": "PbHfO₃", "face": "(001)", "method": {"program": "dft", "version": "0.2.0 for most permittivities and relaxations of superlattices", "settings": "PAW at 520 eV. Each layer is relaxed in r²SCAN as a strained bulk crystal. Its band edges are those of a dielectric-dependent hybrid, which is PBE0 with its share of exact exchange set once to the inverse of the layer's electronic permittivity in r²SCAN. r²SCAN adds the shifts from a finer k-mesh and from spin–orbit coupling. The potentials at the atoms of an r²SCAN superlattice line up the two layers, whose middles are held while the interfaces relax, and the barriers are the mean of its two interfaces'."}, "check_against_measurements": {"summary": "The barrier for holes was compared with five measured junctions (Schafranek et al., 2011; Treske et al., 2015; Baniecki et al., 2017; Kim et al., 2019; Hoffmann et al., 2026), which are too few for a verdict. Two of the five are photoemission values that their authors think 0.3 and 0.4 eV too small, and two more junctions were left out since laboratories disagree. Its mean error was 0.58 eV in a value, more than the measured values' mean size of 0.34 eV, and 0.43 eV in a change between two junctions, which beats predicting no change (0.73 eV) only through one of the five. Two barriers calculated as 1.1 eV were measured as 0.16 and 0.30 eV, and one calculated as −0.54 eV as 0.15 eV. HSE06, which hadn't been chosen beforehand, did better on the same five, with 0.37 eV in a value and 0.16 eV in a change. The barrier for electrons did worse than predicting no change, with a mean error of 1.2 eV on six junctions, whose values were derived from valence offsets and gaps, or from tunnelling fits that their authors call underestimates (Kim et al., 2017 and 2019; Cho et al., 2021). Alloys and the gaps are unchecked.", "properties": {"barrier for holes": {"bar": "missed, with too few cases, an error in a change of 0.43 eV, against a bar of 0.35 and 0.73 for predicting no change, and an error in a value of 0.58 eV, against a bar of 0.17", "least_change_taken_as_resolved": "0.75 eV"}}, "failed": {"barrier for electrons": "an error in a change of 0.83 eV, against a bar of 0.13 and 0.27 for predicting no change"}}, "warnings": "An alloy is one small ordered cell, the interfaces are undoped, and the atoms don't vibrate. Whether a layer could be grown, or would relax its strain, separate or take another structure, is untested. Each bulk layer keeps a centre of inversion, so a ferroelectric is calculated unpolarised. The superlattice's free planes can polarise. In five junctions with a titanate, barring their moves in the plane changed the r²SCAN line-up by up to 0.05 eV. Relaxed in the DFT code's r²SCAN, eleven alloys' lattice constants lay from 0.1% below to 0.8% above the interpolated ones, so an alloy's strains can be out by that much. Two B cations in equal amounts are in rock-salt order, whose gap may be far from a random alloy's. The layers share an AO plane at one interface and a BO₂ plane at the other, and the barriers are the mean of the two. Those planes leave no charge even where the cations' valences differ, so any electron gas is left out.", "definitions": "The barrier for electrons is the second layer's conduction edge less the first's, and that for holes is the first's valence edge less the second's. Of the four methods, the last is the result, and the only one that the check against measurements speaks of. The substrate only sets the lattice in the plane. Strain is positive under tension, against a lattice that in an alloy is interpolated linearly between calculated ones.", "barriers_from_the_first_layer_into_the_second_eV": {"r²SCAN": {"electrons": -1.1, "holes": 0.086}, "HSE06": {"electrons": -1.128, "holes": 0.221}, "dielectric-dependent hybrid": {"electrons": -1.045, "holes": 0.376}, "that hybrid with spin–orbit coupling": {"electrons": -0.688, "holes": 0.365}}, "calculated_alignment": "staggered (type II)", "layers": [{"material": "PbHfO₃", "is_an_ordered_model_of_an_alloy": false, "strains_along_the_cell_vectors_in_the_plane_percent": [0.0, 0.0], "principal_strains_in_the_plane_percent": [0.0, 0.0], "strain_along_the_growth_percent": -0.1, "mean_bonds_A": {"Hf–O": 2.089}, "mean_B_O_B_angles_degrees": {"in the plane": 159.4, "across the plane": 159.1}, "electronic_permittivity_r2scan": 5.77, "share_of_exact_exchange": 0.173, "orbitals_of_the_edges_r2scan": {"valence": {"O 2p": 0.765, "Pb 6s": 0.226}, "conduction": {"O 2s": 0.151, "O 2p": 0.065, "Hf 5s": 0.009, "Hf 6s": 0.007, "Hf 5d": 0.074, "Pb 6p": 0.692}}, "gap_eV": {"r²SCAN": 3.124, "HSE06": 3.696, "dielectric-dependent hybrid": 3.843, "that hybrid with spin–orbit coupling": 3.484}, "structure_before_relaxing_A": {"symbols": ["O", "O", "O", "O", "O", "O", "O", "O", "O", "O", "O", "O", "Hf", "Hf", "Hf", "Hf", "Pb", "Pb", "Pb", "Pb"], "cell": [[5.814, 0.0, 0.0], [0.0, 5.814, 0.0], [0.0, 0.0, 8.222]], "positions": [[1.30815, 1.59885, -0.205556], [4.21515, 1.30815, 0.205556], [1.59885, 4.50585, -0.205556], [4.50585, 4.21515, 0.205556], [0.290692, 0.0, 2.0555], [2.616308, 2.907, 2.0555], [1.30815, 1.59885, 4.316556], [4.21515, 1.30815, 3.905444], [1.59885, 4.50585, 4.316556], [4.50585, 4.21515, 3.905444], [-0.290692, 0.0, 6.1665], [3.197692, 2.907, 6.1665], [0.0, 0.0, 0.0], [2.907, 2.907, 0.0], [0.0, 0.0, 4.111], [2.907, 2.907, 4.111], [2.907, 0.0, 2.0555], [0.0, 2.907, 2.0555], [2.907, 0.0, 6.1665], [0.0, 2.907, 6.1665]]}, "structure_after_relaxing_A": {"symbols": ["O", "O", "O", "O", "O", "O", "O", "O", "O", "O", "O", "O", "Hf", "Hf", "Hf", "Hf", "Pb", "Pb", "Pb", "Pb"], "cell": [[5.814, 0.0, 0.0], [0.0, 5.814, 0.0], [0.0, 0.0, 8.213996]], "positions": [[1.283316, 1.622323, 7.927614], [4.190316, 1.284677, 0.286381], [1.623684, 4.529323, 7.927614], [4.530684, 4.191677, 0.286381], [0.377226, 0.03562, 2.053499], [2.529774, 2.94262, 2.053499], [1.283316, 1.622323, 4.393379], [4.190316, 1.284677, 3.820616], [1.623684, 4.529323, 4.393379], [4.530684, 4.191677, 3.820616], [5.436774, -0.03562, 6.160497], [3.284226, 2.87138, 6.160497], [0.0, -0.0, 0.0], [2.907, 2.907, 0.0], [0.0, -0.0, 4.106998], [2.907, 2.907, 4.106998], [2.946276, -0.061024, 2.053499], [-0.039276, 2.845976, 2.053499], [2.867724, 0.061024, 6.160497], [0.039276, 2.968024, 6.160497]]}}, {"material": "Sr₀.₅Pb₀.₅SnO₃", "is_an_ordered_model_of_an_alloy": true, "strains_along_the_cell_vectors_in_the_plane_percent": [1.27, 1.27], "principal_strains_in_the_plane_percent": [1.27, 1.27], "strain_along_the_growth_percent": -1.15, "mean_bonds_A": {"Sn–O": 2.073}, "mean_B_O_B_angles_degrees": {"in the plane": 160.5, "across the plane": 156.8}, "electronic_permittivity_r2scan": 4.75, "share_of_exact_exchange": 0.21, "orbitals_of_the_edges_r2scan": {"valence": {"O 2p": 0.762, "Sn 5p": 0.007, "Pb 6s": 0.221}, "conduction": {"O 2s": 0.146, "O 2p": 0.267, "Sn 5s": 0.53, "Sr 5s": 0.016, "Pb 6s": 0.038}}, "gap_eV": {"r²SCAN": 2.11, "HSE06": 2.789, "dielectric-dependent hybrid": 3.173, "that hybrid with spin–orbit coupling": 3.161}, "structure_before_relaxing_A": {"symbols": ["O", "O", "O", "O", "O", "O", "O", "O", "O", "O", "O", "O", "Sn", "Sn", "Sn", "Sn", "Sr", "Pb", "Sr", "Pb"], "cell": [[5.814, 0.0, 0.0], [0.0, 5.814, 0.0], [0.0, 0.0, 8.057681]], "positions": [[1.30815, 1.59885, -0.201442], [4.21515, 1.30815, 0.201442], [1.59885, 4.50585, -0.201442], [4.50585, 4.21515, 0.201442], [0.2907, 0.0, 2.01442], [2.6163, 2.907, 2.01442], [1.30815, 1.59885, 4.230282], [4.21515, 1.30815, 3.827398], [1.59885, 4.50585, 4.230282], [4.50585, 4.21515, 3.827398], [-0.2907, 0.0, 6.043261], [3.1977, 2.907, 6.043261], [0.0, 0.0, 0.0], [2.907, 2.907, 0.0], [0.0, 0.0, 4.02884], [2.907, 2.907, 4.02884], [2.907, 0.0, 2.01442], [0.0, 2.907, 2.01442], [2.907, 0.0, 6.043261], [0.0, 2.907, 6.043261]]}, "structure_after_relaxing_A": {"symbols": ["O", "O", "O", "O", "O", "O", "O", "O", "O", "O", "O", "O", "Sn", "Sn", "Sn", "Sn", "Sr", "Pb", "Sr", "Pb"], "cell": [[5.814, 0.0, 0.0], [0.0, 5.814, 0.0], [0.0, 0.0, 8.025407]], "positions": [[1.358365, 1.548121, 7.70164], [4.222269, 1.31924, 0.299268], [1.591731, 4.49476, 7.726139], [4.455635, 4.265879, 0.323766], [0.418628, 0.044231, 2.006352], [2.509131, 2.971278, 2.006352], [1.358365, 1.548121, 4.33647], [4.222269, 1.31924, 3.713436], [1.591731, 4.49476, 4.311971], [4.455635, 4.265879, 3.688937], [5.395372, -0.044231, 6.019055], [3.304869, 2.842722, 6.019055], [-0.0, -0.0, 0.0], [2.907, 2.907, 0.0], [-0.0, -0.0, 4.012703], [2.907, 2.907, 4.012703], [2.929504, -0.113643, 2.006352], [-0.092032, 2.831753, 2.006352], [2.884496, 0.113643, 6.019055], [0.092032, 2.982247, 6.019055]]}}], "superlattice": {"thicknesses_A": {"PbHfO₃": 22.6, "Sr₀.₅Pb₀.₅SnO₃": 26.1}, "atoms_held": [1, 3, 6, 8, 11, 14, 17, 20, 23, 26, 29, 31, 34, 36, 39, 42, 45, 48, 51, 53, 56, 59, 63, 66, 70, 73, 76, 79, 82, 85, 89, 92, 95, 98, 102, 105, 108, 111, 115, 118], "structure_before_relaxing_A": {"symbols": ["O", "O", "O", "O", "O", "O", "O", "O", "O", "O", "O", "O", "O", "O", "O", "O", "O", "O", "O", "O", "O", "O", "O", "O", "O", "O", "O", "O", "O", "O", "O", "O", "O", "Hf", "Hf", "Hf", "Hf", "Hf", "Hf", "Hf", "Hf", "Hf", "Hf", "Hf", "Pb", "Pb", "Pb", "Pb", "Pb", "Pb", "Pb", "Pb", "Pb", "Pb", "Pb", "O", "O", "O", "O", "O", "O", "O", "O", "O", "O", "O", "O", "O", "O", "O", "O", "O", "O", "O", "O", "O", "O", "O", "O", "O", "O", "O", "O", "O", "O", "O", "O", "O", "O", "O", "O", "O", "O", "O", "Sn", "Sn", "Sn", "Sn", "Sn", "Sn", "Sn", "Sn", "Sn", "Sn", "Sn", "Sn", "Sn", "Sr", "Sr", "Sr", "Pb", "Pb", "Pb", "Sr", "Sr", "Sr", "Sr", "Pb", "Pb", "Pb"], "cell": [[5.814, 0.0, 0.0], [0.0, 5.814, 0.0], [0.0, 0.0, 48.671062]], "positions": [[1.283316, 1.622323, 48.38468], [1.283316, 1.622323, 7.927614], [1.283316, 1.622323, 16.14161], [4.190316, 1.284677, 8.500377], [4.190316, 1.284677, 16.714373], [1.623684, 4.529323, 48.38468], [1.623684, 4.529323, 7.927614], [1.623684, 4.529323, 16.14161], [4.530684, 4.191677, 8.500377], [4.530684, 4.191677, 16.714373], [0.377226, 0.03562, 2.053499], [0.377226, 0.03562, 10.267495], [0.377226, 0.03562, 18.481491], [2.529774, 2.94262, 2.053499], [2.529774, 2.94262, 10.267495], [2.529774, 2.94262, 18.481491], [1.283316, 1.622323, 4.393379], [1.283316, 1.622323, 12.607375], [1.283316, 1.622323, 20.821371], [4.190316, 1.284677, 3.820616], [4.190316, 1.284677, 12.034612], [4.190316, 1.284677, 20.248608], [1.623684, 4.529323, 4.393379], [1.623684, 4.529323, 12.607375], [1.623684, 4.529323, 20.821371], [4.530684, 4.191677, 3.820616], [4.530684, 4.191677, 12.034612], [4.530684, 4.191677, 20.248608], [5.436774, 5.77838, 6.160497], [5.436774, 5.77838, 14.374493], [3.284226, 2.87138, 6.160497], [3.284226, 2.87138, 14.374493], [3.284226, 2.87138, 22.588489], [0.0, 0.0, 0.0], [0.0, 0.0, 8.213996], [0.0, 0.0, 16.427992], [2.907, 2.907, 8.213996], [2.907, 2.907, 16.427992], [0.0, 0.0, 4.106998], [0.0, 0.0, 12.320994], [0.0, 0.0, 20.53499], [2.907, 2.907, 4.106998], [2.907, 2.907, 12.320994], [2.907, 2.907, 20.53499], [2.946276, 5.752976, 2.053499], [2.946276, 5.752976, 10.267495], [2.946276, 5.752976, 18.481491], [5.774724, 2.845976, 2.053499], [5.774724, 2.845976, 10.267495], [5.774724, 2.845976, 18.481491], [2.867724, 0.061024, 6.160497], [2.867724, 0.061024, 14.374493], [0.039276, 2.968024, 6.160497], [0.039276, 2.968024, 14.374493], [0.039276, 2.968024, 22.588489], [1.358365, 1.548121, 24.271074], [1.358365, 1.548121, 32.296481], [1.358365, 1.548121, 40.321888], [4.222269, 1.31924, 24.894109], [4.222269, 1.31924, 32.919516], [4.222269, 1.31924, 40.944923], [4.222269, 1.31924, 0.299268], [1.591731, 4.49476, 24.295573], [1.591731, 4.49476, 32.32098], [1.591731, 4.49476, 40.346387], [4.455635, 4.265879, 24.918607], [4.455635, 4.265879, 32.944014], [4.455635, 4.265879, 40.969421], [4.455635, 4.265879, 0.323766], [0.418628, 0.044231, 26.601193], [0.418628, 0.044231, 34.6266], [0.418628, 0.044231, 42.652007], [2.509131, 2.971278, 26.601193], [2.509131, 2.971278, 34.6266], [2.509131, 2.971278, 42.652007], [1.358365, 1.548121, 28.931311], [1.358365, 1.548121, 36.956718], [1.358365, 1.548121, 44.982125], [4.222269, 1.31924, 28.308277], [4.222269, 1.31924, 36.333684], [4.222269, 1.31924, 44.359091], [1.591731, 4.49476, 28.906812], [1.591731, 4.49476, 36.932219], [1.591731, 4.49476, 44.957626], [4.455635, 4.265879, 28.283778], [4.455635, 4.265879, 36.309185], [4.455635, 4.265879, 44.334592], [5.395372, 5.769769, 22.588489], [5.395372, 5.769769, 30.613896], [5.395372, 5.769769, 38.639303], [5.395372, 5.769769, 46.66471], [3.304869, 2.842722, 30.613896], [3.304869, 2.842722, 38.639303], [3.304869, 2.842722, 46.66471], [0.0, 0.0, 24.594841], [0.0, 0.0, 32.620248], [0.0, 0.0, 40.645655], [2.907, 2.907, 24.594841], [2.907, 2.907, 32.620248], [2.907, 2.907, 40.645655], [2.907, 2.907, 0.0], [0.0, 0.0, 28.607544], [0.0, 0.0, 36.632951], [0.0, 0.0, 44.658358], [2.907, 2.907, 28.607544], [2.907, 2.907, 36.632951], [2.907, 2.907, 44.658358], [2.929504, 5.700357, 26.601193], [2.929504, 5.700357, 34.6266], [2.929504, 5.700357, 42.652007], [5.721968, 2.831753, 26.601193], [5.721968, 2.831753, 34.6266], [5.721968, 2.831753, 42.652007], [2.884496, 0.113643, 22.588489], [2.884496, 0.113643, 30.613896], [2.884496, 0.113643, 38.639303], [2.884496, 0.113643, 46.66471], [0.092032, 2.982247, 30.613896], [0.092032, 2.982247, 38.639303], [0.092032, 2.982247, 46.66471]]}, "structure_after_relaxing_A": {"symbols": ["O", "O", "O", "O", "O", "O", "O", "O", "O", "O", "O", "O", "O", "O", "O", "O", "O", "O", "O", "O", "O", "O", "O", "O", "O", "O", "O", "O", "O", "O", "O", "O", "O", "Hf", "Hf", "Hf", "Hf", "Hf", "Hf", "Hf", "Hf", "Hf", "Hf", "Hf", "Pb", "Pb", "Pb", "Pb", "Pb", "Pb", "Pb", "Pb", "Pb", "Pb", "Pb", "O", "O", "O", "O", "O", "O", "O", "O", "O", "O", "O", "O", "O", "O", "O", "O", "O", "O", "O", "O", "O", "O", "O", "O", "O", "O", "O", "O", "O", "O", "O", "O", "O", "O", "O", "O", "O", "O", "O", "Sn", "Sn", "Sn", "Sn", "Sn", "Sn", "Sn", "Sn", "Sn", "Sn", "Sn", "Sn", "Sn", "Sr", "Sr", "Sr", "Pb", "Pb", "Pb", "Sr", "Sr", "Sr", "Sr", "Pb", "Pb", "Pb"], "cell": [[5.814, 0.0, 0.0], [0.0, 5.814, 0.0], [0.0, 0.0, 48.671062]], "positions": [[1.358124, 1.560511, 48.381637], [1.283316, 1.622323, 7.927614], [1.288412, 1.621414, 16.132051], [4.190316, 1.284677, 8.500377], [4.196159, 1.28996, 16.707024], [1.589221, 4.480847, 48.40699], [1.623684, 4.529323, 7.927614], [1.619695, 4.524991, 16.156211], [4.530684, 4.191677, 8.500377], [4.540125, 4.187224, 16.710884], [0.340292, 0.098016, 2.059881], [0.377226, 0.03562, 10.267495], [0.353758, 0.092766, 18.487396], [2.528802, 2.842469, 2.050426], [2.529774, 2.94262, 10.267495], [2.538433, 2.835154, 18.484023], [1.27558, 1.633425, 4.389867], [1.283316, 1.622323, 12.607375], [1.309611, 1.6003, 20.844899], [4.191076, 1.286964, 3.825709], [4.190316, 1.284677, 12.034612], [4.171866, 1.26455, 20.296829], [1.622509, 4.53022, 4.381413], [1.623684, 4.529323, 12.607375], [1.629001, 4.532376, 20.814228], [4.535209, 4.189477, 3.84023], [4.530684, 4.191677, 12.034612], [4.530246, 4.194531, 20.255106], [5.434926, 5.835536, 6.163112], [5.436774, 5.77838, 14.374493], [3.270163, 2.835409, 6.155242], [3.284226, 2.87138, 14.374493], [3.265184, 2.840728, 22.581109], [0.017898, -0.024203, 0.01469], [0.0, 0.0, 8.213996], [0.002786, -0.004006, 16.428543], [2.907, 2.907, 8.213996], [2.91086, 2.921961, 16.426496], [0.002729, -0.015026, 4.113179], [0.0, 0.0, 12.320994], [0.012445, -0.010671, 20.543446], [2.910305, 2.92746, 4.103859], [2.907, 2.907, 12.320994], [2.90866, 2.93765, 20.533042], [2.973983, 5.869037, 2.033396], [2.946276, 5.752976, 10.267495], [2.959601, 5.880785, 18.502457], [5.781132, 2.789813, 2.058655], [5.774724, 2.845976, 10.267495], [5.783346, 2.821554, 18.476622], [2.878596, 0.09195, 6.160768], [2.867724, 0.061024, 14.374493], [0.047457, 2.912361, 6.154801], [0.039276, 2.968024, 14.374493], [0.089656, 2.931407, 22.595043], [1.344378, 1.557053, 24.261676], [1.358365, 1.548121, 32.296481], [1.356273, 1.548895, 40.322037], [4.211743, 1.309467, 24.887111], [4.222269, 1.31924, 32.919516], [4.221194, 1.317173, 40.944259], [4.216467, 1.323707, 0.280122], [1.600602, 4.503421, 24.288], [1.591731, 4.49476, 32.32098], [1.592973, 4.495312, 40.345353], [4.4618, 4.255123, 24.916447], [4.455635, 4.265879, 32.944014], [4.45679, 4.264535, 40.969102], [4.462293, 4.248774, 0.299463], [0.417176, 0.048082, 26.597298], [0.418628, 0.044231, 34.6266], [0.420114, 0.049201, 42.649971], [2.505043, 2.967188, 26.597117], [2.509131, 2.971278, 34.6266], [2.509111, 2.972545, 42.65218], [1.352679, 1.549701, 28.928548], [1.358365, 1.548121, 36.956718], [1.354915, 1.553601, 44.980654], [4.216534, 1.312862, 28.308749], [4.222269, 1.31924, 36.333684], [4.220204, 1.317234, 44.356852], [1.593777, 4.495873, 28.902617], [1.591731, 4.49476, 36.932219], [1.608666, 4.505863, 44.956944], [4.457745, 4.260321, 28.28139], [4.455635, 4.265879, 36.309185], [4.465791, 4.254442, 44.340519], [5.425176, 5.804971, 22.58487], [5.395557, 5.766513, 30.612889], [5.395372, 5.769769, 38.639303], [5.43259, 5.82018, 46.653257], [3.303075, 2.841495, 30.612377], [3.304869, 2.842722, 38.639303], [3.310539, 2.830688, 46.668711], [-0.004994, -0.00974, 24.590403], [0.0, 0.0, 32.620248], [0.000115, -0.002224, 40.644046], [2.909619, 2.908674, 24.589371], [2.907, 2.907, 32.620248], [2.906878, 2.906536, 40.646283], [2.903592, 2.923327, 0.024499], [-0.001353, -0.002924, 28.605293], [0.0, 0.0, 36.632951], [0.001651, -0.00967, 44.652805], [2.905784, 2.904968, 28.60465], [2.907, 2.907, 36.632951], [2.907905, 2.908442, 44.661133], [2.928786, 5.69613, 26.597716], [2.929504, 5.700357, 34.6266], [2.930984, 5.697111, 42.65352], [5.725226, 2.820841, 26.600964], [5.721968, 2.831753, 34.6266], [5.722816, 2.819002, 42.648067], [2.88794, 0.133723, 22.581832], [2.883357, 0.114024, 30.612158], [2.884496, 0.113643, 38.639303], [2.896846, 0.119471, 46.668065], [0.090091, 2.982095, 30.613521], [0.092032, 2.982247, 38.639303], [0.073653, 2.918312, 46.650407]]}}, "run_times": ["r²SCAN relaxation of a strained layer in the DFT code, 4 runs (20 atoms): 61 to 100 s each on 16 vCPUs (AMD EPYC, Intel Xeon).", "r²SCAN bands and permittivity of a strained layer in the DFT code, 2 runs (20 atoms): 128 to 139 s each on 16 vCPUs (Intel Xeon).", "r²SCAN, HSE06, dielectric-dependent hybrid and spin–orbit levels of a strained layer in the DFT code, 2 runs (20 atoms): 136 to 195 s each on 16 vCPUs (AMD EPYC).", "r²SCAN relaxation of the superlattice (120 atoms): 611 s on 16 vCPUs (Intel Xeon)."]}